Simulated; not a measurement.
{"formula": "Cu2BrCl3", "space_group": "C2/m", "property": "Bader charges", "method": {"name": "r²SCAN+U+rVV10 (U = 3 eV on Cu), with Bader's analysis of the density", "program": "our DFT code", "known_error": "In our tests on over 100 crystals, our DFT code's and VASP's mean charges of an element differed by 0.01 e in the median, and by about 0.3 e at most, in perchlorates, where our DFT code's match a calculation with all the electrons."}, "notes": ["Sites are numbered by element in the order of the structure's list, and are given only where an element's atoms differ by 0.05 e or more.", "A Bader charge is not an oxidation state: in a salt it's usually smaller, and in an alloy it also counts how the atoms share the space.", "Our own script averages the atoms' charges, and gives any maximum of the density on a bond between two like atoms of a non-metal or metalloid to those atoms.", "The remaining notes are on the crystal's structure and ground state.", "In our tests on five chlorides and bromides, the gap in r²SCAN with a U was up to 1.5 eV too narrow.", "r²SCAN+U+rVV10 can choose the wrong magnetic order, or give one to a crystal that really has none."], "values": {"mean_charges_e": {"Cu": 0.96, "Br": -0.38, "Cl": -0.51}, "charges_of_unlike_sites_e": {"Cu1": 0.91, "Cu2": 1.0}, "mean_basin_volumes_Å3": {"Cu": 11.2, "Br": 29.6, "Cl": 26.7}}, "structure": {"cell": {"a": 18.197, "b": 3.357, "c": 11.625, "beta": 131.85}, "sites": [["Cu", "4i", 0.1272, 0, 0.3723], ["Cu", "4i", 0.373, 0, 0.1191], ["Br", "4i", 0.4307, 0, 0.5559], ["Cl", "4i", 0.0712, 0, 0.9403], ["Cl", "4i", 0.182, 0, 0.8188], ["Cl", "4i", 0.3197, 0, 0.6899]], "relaxed_in": "r²SCAN+U+rVV10 (U = 3 eV on Cu)", "starting_structure": "a calculated one from the Alexandria database"}, "ground_state": {"method": "r²SCAN+U+rVV10", "program": "our DFT code", "energy_above_hull_meV_per_atom": 8, "magnetic_order": "antiferromagnetic"}, "run_times": {"this_property": ["Our DFT code, r²SCAN+U+rVV10 single point with Bader charges (12 atoms, 180 k-points, spin-polarised): 65 s on 16 vCPUs (Intel Xeon)."]}}